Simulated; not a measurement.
{"material": "amorphous SiO₂/largely crystalline HfO₂ with an oxide layer of 75% B and 25% Sm", "family": "dipole layers between amorphous silica and largely crystalline hafnia", "design": {"dopant": "Sm", "codopant": "B", "share": 75}, "added_cations_1e14_per_cm2": {"B": 5.44, "Sm": 1.81}, "method": "Learned potentials made this structure. NEP89 quenched the two films, and PET-MAD relaxed them, and then, with every mass set to 25 u, melted the middle of the stack at 5000 K, held it at 3200 K for 4.5 ps, cooled it to 1400 K in 9 ps and then to 100 K, and relaxed it. r²SCAN in our DFT code at 500 eV (PAW, Γ point, dipole correction) then relaxed it for up to 12 steps, towards 0.12 eV/Å. Atoms tagged 0 stayed where the potentials put them, and those tagged 2 moved as one body. The undoped stacks' and crystalline oxides' values were calculated beforehand in our DFT code, with the same PAW files. A threshold shift is the vacuum step of a blank, which is the same stack with a layer of HfO₂, less this stack's. The learned potential is poor for open 4f shells, so it melted Y in place of Sm, and only the DFT relaxation tells the two apart. There Sm is trivalent, with its 4f electrons held in the core, so their levels are left out of the gap.", "check_against_measurements": "This method missed its check: for six elements, differences between mean shifts were 0.32 V off, where 0.25 was allowed and predicting no change gives 0.44. That supports a large change's direction, and not its size. The other quantities are unchecked. No measured shift was compared for B. No measured shift was compared for Sm.", "limits": "There is no silicon channel, gate metal or fixed charge, and the layer was put at the interface by hand. The potentials have no explicit long-range electrostatics. PET-MAD's energies favour large dipoles more than r²SCAN's do, so it probably exaggerates differences between layers. The slab's free faces can set its gap. The melt's height is fixed by an assumed volume for each oxide, which the added thickness mostly repeats.", "note": "This is one small glass. Its step scatters from glass to glass by 0.6 to 1.2 V, depending on the layer, so only the mean of many is a prediction. A state's shares are as our DFT code divides it among the atoms, and another division would give other shares.", "caution": "Some of these results are doubtful; see the notes after them.", "zero_of_the_shifts": "The blank only adds HfO₂ to HfO₂, which should shift nothing, yet its vacuum step lies 0.26 ± 0.05 V from that of the stack with no layer, for an unknown cause. So the zero of these shifts is unsure by about that much, and those from the blank were mostly more negative than the measured ones. This layer's mean shift is negative from the blank and positive from the stack with no layer, so the calculation doesn't show which way it moves a threshold.", "threshold_shift_of_all_cells_V": {"mean": -0.208, "standard_error": 0.078, "cells": 127, "mean_from_the_stack_with_no_layer": 0.052}, "r2SCAN": {"vacuum_step_hafnia_less_silica_eV": -1.438, "slab_gap_eV": 3.762, "highest_filled_state_shares": {"Si": 0.0, "O": 0.95, "Hf": 0.04, "B": 0.0, "Sm": 0.0}, "lowest_empty_state_shares": {"Si": 0.0, "O": 0.42, "Hf": 0.58, "B": 0.0, "Sm": 0.0}, "threshold_shift_V": -0.042, "largest_force_left_eV_per_angstrom": 0.117, "dopants": {"B": {"effective_coordination_number": 3.15, "oxygen_bond_angstrom": 1.39, "share_of_its_oxygens_on_Si": 0.22, "share_of_its_oxygens_on_Hf": 0.67}, "Sm": {"effective_coordination_number": 5.6, "oxygen_bond_angstrom": 2.369, "share_of_its_oxygens_on_Si": 0.09, "share_of_its_oxygens_on_Hf": 0.73}}, "Si_O_Si_bridges": 45, "oxygens_on_one_Si": 6, "O_O_bonds": 0}, "structure_from_the_learned_potentials": {"cell_angstrom": [10.5, 10.5, 29.0], "elements": "Si O Si O O O O O O Si O O Si O O O Si O O O Si O O O Si O O O O O Si O Si Si Si Si Si Si O O O O O Si Si O O O Si O O Si O Si Si O O Si O Si O O O O Si O O O O O Si O O Hf O O O O O O O O Hf Hf O Hf O O Hf O O O O O O O O O Hf Hf Hf Hf Hf Hf Hf O Hf O O O O O Hf Hf Hf Hf O O O Hf O O O Hf O O O Hf O O O O O Hf Hf O O O O Hf O Hf O O B B O O B B O Sm O O B Sm O O B O O O O O", "tags": "00101001100001000111111100000101000011100011011011010110011001000110111021122122111211212121211222121211122111121121221122221122221212211212122111111111111111111111", "positions_angstrom": [[4.132, 8.754, 6.03], [2.688, 8.373, 5.328], [0.024, 9.435, 12.23], [7.721, 10.191, 6.391], [9.204, 8.467, 11.995], [3.812, 10.216, 6.638], [1.936, 1.716, 6.148], [4.152, 2.644, 10.354], [4.102, 9.331, 12.066], [5.612, 3.394, 6.742], [0.353, 2.418, 8.238], [10.269, 0.332, 6.744], [8.254, 7.881, 8.565], [9.523, 2.745, 10.429], [8.756, 3.938, 8.0], [3.432, 5.638, 8.448], [9.342, 2.672, 8.831], [2.593, 0.295, 10.621], [3.342, 6.556, 12.589], [6.736, 2.393, 10.491], [2.822, 9.224, 11.034], [5.797, 4.8, 10.675], [8.318, 1.421, 12.395], [1.752, 6.178, 10.371], [0.407, 1.832, 6.7], [3.043, 1.366, 8.418], [9.001, 9.326, 8.548], [4.945, 4.82, 6.318], [0.233, 7.231, 5.649], [1.385, 8.76, 11.602], [9.237, 6.753, 6.088], [3.231, 8.163, 9.847], [8.638, 3.799, 6.373], [2.546, 6.866, 9.073], [3.883, 5.871, 6.893], [1.753, 7.31, 6.175], [1.941, 6.002, 11.987], [6.914, 2.099, 12.078], [5.079, 0.184, 10.067], [9.83, 2.774, 5.872], [2.514, 5.866, 5.998], [5.71, 3.415, 8.346], [10.47, 2.739, 12.852], [1.034, 3.702, 13.566], [7.04, 8.724, 6.172], [6.961, 3.613, 12.729], [0.192, 9.686, 13.787], [8.46, 1.379, 8.354], [5.562, 3.364, 9.937], [10.398, 0.371, 11.437], [4.424, 7.41, 6.918], [7.798, 7.818, 11.531], [5.634, 8.903, 5.368], [6.388, 5.067, 12.184], [9.746, 1.809, 11.754], [9.16, 6.843, 7.711], [8.917, 5.226, 5.66], [3.735, 1.14, 9.858], [7.959, 7.316, 10.006], [3.354, 1.25, 6.849], [6.888, 8.104, 7.693], [0.78, 6.63, 12.98], [7.098, 3.296, 6.076], [4.581, 2.198, 6.338], [8.854, 0.055, 7.504], [0.365, 4.932, 14.559], [6.658, 8.988, 11.601], [1.863, 7.658, 7.795], [5.218, 5.297, 13.235], [1.854, 2.84, 14.637], [5.46, 10.086, 11.569], [8.114, 7.74, 5.425], [9.119, 1.528, 23.618], [0.729, 7.062, 19.526], [5.458, 6.924, 17.878], [6.31, 1.525, 23.668], [9.12, 5.03, 23.615], [7.897, 8.527, 20.04], [1.38, 3.276, 21.856], [3.875, 8.526, 23.619], [7.466, 1.736, 17.076], [2.152, 4.732, 19.973], [5.432, 0.082, 19.819], [10.414, 10.274, 23.244], [9.039, 7.226, 15.533], [3.526, 3.485, 18.956], [3.87, 1.532, 23.614], [2.55, 7.748, 19.776], [7.747, 1.527, 22.145], [2.686, 1.835, 17.559], [3.911, 6.775, 21.659], [5.347, 8.418, 20.007], [9.125, 8.528, 23.618], [7.589, 5.095, 20.093], [5.077, 1.938, 19.128], [3.867, 5.03, 23.619], [6.309, 5.026, 23.669], [3.904, 3.283, 21.659], [3.962, 8.278, 18.48], [5.164, 6.776, 23.245], [6.735, 6.944, 19.506], [2.498, 5.028, 22.143], [9.076, 10.215, 19.5], [0.37, 3.4, 19.731], [7.092, 10.182, 16.6], [6.63, 3.277, 21.855], [10.416, 6.777, 23.24], [10.325, 1.329, 19.394], [0.271, 9.054, 19.351], [5.649, 9.871, 17.918], [2.784, 7.809, 16.911], [9.156, 3.275, 21.661], [1.122, 2.334, 16.395], [5.124, 5.5, 16.468], [7.746, 5.027, 22.144], [6.742, 3.197, 18.774], [9.159, 10.275, 21.661], [1.06, 5.027, 23.666], [10.088, 5.328, 19.828], [1.69, 0.479, 18.718], [1.059, 1.526, 23.672], [6.316, 8.528, 23.67], [6.633, 10.276, 21.853], [5.159, 3.277, 23.242], [7.119, 8.628, 15.371], [7.436, 1.12, 19.903], [6.635, 6.778, 21.858], [5.167, 10.275, 23.243], [1.383, 10.277, 21.856], [3.909, 10.273, 21.662], [3.669, 4.424, 17.206], [9.159, 6.778, 21.658], [0.732, 0.363, 16.862], [2.502, 8.528, 22.145], [2.496, 1.527, 22.145], [2.219, 1.954, 20.017], [5.278, 4.443, 19.32], [1.386, 6.778, 21.851], [8.822, 3.818, 18.613], [10.41, 3.275, 23.245], [9.465, 2.771, 16.052], [7.751, 8.527, 22.146], [1.066, 8.525, 23.668], [3.446, 10.126, 19.072], [0.749, 6.258, 14.296], [8.778, 5.157, 19.208], [7.361, 6.395, 12.256], [6.96, 6.202, 15.494], [1.658, 7.121, 16.6], [7.678, 7.365, 15.421], [5.832, 0.921, 12.483], [8.712, 5.03, 16.427], [8.608, 0.601, 15.429], [8.594, 9.589, 17.641], [4.152, 6.056, 13.604], [10.064, 9.292, 15.688], [0.88, 3.624, 17.873], [3.985, 6.187, 14.931], [8.546, 1.766, 16.17], [1.191, 7.126, 15.277], [1.89, 4.414, 12.392], [0.825, 6.665, 17.584], [6.635, 4.196, 17.006], [8.414, 6.266, 18.311]]}, "structure_after_r2SCAN": {"cell_angstrom": [10.5, 10.5, 29.0], "elements": "Si O Si O O O O O O Si O O Si O O O Si O O O Si O O O Si O O O O O Si O Si Si Si Si Si Si O O O O O Si Si O O O Si O O Si O Si Si O O Si O Si O O O O Si O O O O O Si O O Hf O O O O O O O O Hf Hf O Hf O O Hf O O O O O O O O O Hf Hf Hf Hf Hf Hf Hf O Hf O O O O O Hf Hf Hf Hf O O O Hf O O O Hf O O O Hf O O O O O Hf Hf O O O O Hf O Hf O O B B O O B B O Sm O O B Sm O O B O O O O O", "tags": "00101001100001000111111100000101000011100011011011010110011001000110111021122122111211212121211222121211122111121121221122221122221212211212122111111111111111111111", "positions_angstrom": [[4.132, 8.754, 6.03], [2.688, 8.373, 5.328], [-0.096, 9.45, 12.185], [7.721, 10.191, 6.391], [9.081, 8.452, 12.09], [3.812, 10.216, 6.638], [1.936, 1.716, 6.148], [4.093, 2.63, 10.356], [4.005, 9.327, 12.104], [5.612, 3.394, 6.742], [0.353, 2.418, 8.238], [10.269, 0.332, 6.744], [8.254, 7.881, 8.565], [9.444, 2.764, 10.423], [8.756, 3.938, 8.0], [3.432, 5.638, 8.448], [9.342, 2.672, 8.831], [2.518, 0.276, 10.625], [3.056, 6.548, 12.507], [6.659, 2.38, 10.501], [2.731, 9.205, 11.066], [5.725, 4.799, 10.623], [8.202, 1.445, 12.388], [1.631, 6.142, 10.264], [0.407, 1.832, 6.7], [3.043, 1.366, 8.418], [9.001, 9.326, 8.548], [4.945, 4.82, 6.318], [0.233, 7.231, 5.649], [1.276, 8.755, 11.606], [9.237, 6.753, 6.088], [3.186, 8.14, 9.898], [8.638, 3.799, 6.373], [2.546, 6.866, 9.073], [3.883, 5.871, 6.893], [1.753, 7.31, 6.175], [1.714, 5.91, 11.875], [6.785, 2.099, 12.09], [5.0, 0.149, 10.08], [9.83, 2.774, 5.872], [2.514, 5.866, 5.998], [5.71, 3.415, 8.346], [10.443, 2.538, 12.777], [0.911, 3.581, 13.491], [7.04, 8.724, 6.172], [6.744, 3.616, 12.749], [0.061, 9.832, 13.714], [8.46, 1.379, 8.354], [5.5, 3.349, 9.922], [10.187, 0.292, 11.266], [4.424, 7.41, 6.918], [7.708, 7.798, 11.536], [5.634, 8.903, 5.368], [6.242, 5.087, 12.146], [9.616, 1.738, 11.679], [9.16, 6.843, 7.711], [8.917, 5.226, 5.66], [3.673, 1.121, 9.874], [7.951, 7.333, 10.013], [3.354, 1.25, 6.849], [6.888, 8.104, 7.693], [0.446, 6.468, 12.764], [7.098, 3.296, 6.076], [4.581, 2.198, 6.338], [8.854, 0.055, 7.504], [0.055, 4.764, 14.356], [6.558, 8.958, 11.588], [1.863, 7.658, 7.795], [5.031, 5.447, 13.085], [1.639, 2.752, 14.645], [5.368, 10.06, 11.583], [8.114, 7.74, 5.425], [8.469, 1.247, 23.426], [0.061, 6.796, 19.324], [4.838, 6.635, 17.753], [5.66, 1.244, 23.476], [8.47, 4.749, 23.423], [7.26, 8.27, 19.85], [0.73, 2.996, 21.664], [3.225, 8.245, 23.427], [6.922, 1.465, 16.908], [1.54, 4.432, 19.791], [4.805, -0.204, 19.63], [9.764, 9.994, 23.052], [8.463, 6.935, 15.246], [2.908, 3.182, 18.777], [3.22, 1.252, 23.422], [1.878, 7.462, 19.587], [7.097, 1.246, 21.953], [2.099, 1.535, 17.405], [3.261, 6.495, 21.467], [4.716, 8.138, 19.86], [8.476, 8.247, 23.426], [6.97, 4.796, 19.907], [4.463, 1.651, 18.939], [3.217, 4.749, 23.427], [5.659, 4.745, 23.477], [3.255, 3.002, 21.467], [3.338, 7.978, 18.342], [4.514, 6.496, 23.053], [6.119, 6.666, 19.338], [1.849, 4.747, 21.951], [8.434, 9.951, 19.3], [-0.248, 3.101, 19.552], [6.457, 9.946, 16.398], [5.98, 2.996, 21.663], [9.767, 6.496, 23.048], [9.699, 1.044, 19.231], [-0.371, 8.786, 19.169], [5.053, 9.58, 17.747], [2.216, 7.5, 16.75], [8.506, 2.995, 21.469], [0.602, 2.075, 16.2], [4.545, 5.156, 16.394], [7.097, 4.746, 21.952], [6.151, 2.901, 18.594], [8.509, 9.994, 21.469], [0.41, 4.746, 23.474], [9.483, 5.039, 19.674], [1.057, 0.192, 18.54], [0.41, 1.245, 23.48], [5.666, 8.247, 23.478], [5.983, 9.995, 21.661], [4.509, 2.996, 23.05], [6.594, 8.4, 15.165], [6.81, 0.862, 19.726], [5.985, 6.497, 21.666], [4.517, 9.994, 23.051], [0.733, 9.996, 21.664], [3.26, 9.993, 21.47], [3.012, 4.143, 17.054], [8.51, 6.497, 21.466], [0.125, 0.115, 16.695], [1.852, 8.247, 21.953], [1.846, 1.246, 21.953], [1.58, 1.668, 19.837], [4.678, 4.162, 19.085], [0.736, 6.498, 21.659], [8.225, 3.547, 18.444], [9.76, 2.995, 23.053], [8.926, 2.47, 15.832], [7.102, 8.246, 21.954], [0.417, 8.244, 23.476], [2.819, 9.827, 18.888], [0.347, 6.094, 14.078], [8.173, 4.879, 19.053], [7.274, 6.367, 12.233], [6.354, 5.995, 15.453], [1.059, 6.9, 16.415], [7.101, 7.115, 15.247], [5.722, 0.903, 12.488], [8.2, 4.767, 16.239], [7.953, 0.361, 15.175], [7.961, 9.362, 17.438], [3.839, 5.947, 13.485], [9.469, 9.072, 15.393], [0.273, 3.314, 17.688], [3.494, 5.777, 14.774], [7.972, 1.502, 15.96], [0.63, 6.994, 15.076], [1.76, 4.328, 12.327], [0.176, 6.441, 17.358], [6.055, 3.864, 16.808], [7.835, 6.012, 18.179]]}, "notes_on_the_results": {"known_limit": "Where our DFT code holds a lanthanide's 4f shell in the core, it uses pslibrary's PAW files with an added f projector. That projector was set by agreement with VASP, so a repeat in VASP isn't wholly independent. "}, "run_times": ["melt and quench of 2 cells with the learned potential PET-MAD, 64 runs (164 atoms): 2,184 to 7,458 s each on 4 vCPUs (AMD EPYC, Intel Xeon).", "r²SCAN relaxation in our DFT code, 128 runs (164 atoms): 127 to 865 s each on 16 vCPUs (AMD EPYC, Intel Xeon).", "HSE06 single point in our DFT code, 4 runs (164 atoms): 640 to 742 s each on 16 vCPUs (AMD EPYC, Intel Xeon)."]}